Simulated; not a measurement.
{"series": "Knocking Ga, kicked with any ligands of its own, off bare amorphous InGaZnO₄, along the normal, after a modification (added HF)", "what_changes": "the coverage, and with it the site", "about": "These values are gathered from the members' own records, and the series may have further members that aren't given here. A pair of members is compared in the methods that have both. The methods disagree on it if two put it in opposite orders, each by more than any stated margin, and it's otherwise too close to tell if one is within that margin. Signs are counted likewise. A percentage is null where the mean size is within the margin. Agreement between methods doesn't show that they're right.", "quantities": [{"quantity": "the least kick that takes it off, in eV", "methods_and_checks": ["Molecular dynamics in r²SCAN in VASP, on few k-points, with each threshold found to within 3%. Where surfaces are compared, each has one site, chosen for its few bonds to the host, and beside a foreign atom if any is. It needn't be the easiest site. A group's atoms all get the same velocity, and the threshold for a recoil of just one of them could be quite different. A sample was searched again in other functionals. Three thresholds in r²SCAN were checked against electron-beam damage. A threshold's largest part is the energy to free an atom, which was checked by 24 elements' cohesive energies, without zero-point or spin–orbit terms. In r²SCAN those are a mean of 0.36 eV (6%) off, and the differences between elements 0.51 eV (25%), of which 94% have the right sign. The three thresholds meet the marks that were set beforehand, and those differences miss theirs, of 20%. Neither check has a surface of this sort, so it's unchecked."], "members": [{"member": "none: Ga from atom 80, with 4 bonds to O", "note": "It probably has to squeeze past another atom.", "r²SCAN": 14.7, "PBEsol": 14.6, "RPBE": 12.6}, {"member": "2 in the cell, or 1.7 per nm²: GaF from atom 89, with 3 bonds to O", "note": "GaFO leaves.", "r²SCAN": 14.9}, {"member": "9 in the cell, or 7.7 per nm²: GaF from atom 91, with 4 bonds to F and O", "note": "GaF₃(OH) leaves. Its own record lists doubts.", "r²SCAN": 10.9}, {"member": "14 in the cell, or 12.0 per nm²: GaF from atom 91, with 5 bonds to F and O", "note": "GaF₂(OH) leaves. Its own record lists doubts.", "r²SCAN": 10.5}]}, {"quantity": "the frozen removal energy, in eV", "methods_and_checks": ["In VASP, on few k-points. The energy to take the kicked atoms far away with every atom frozen, theirs and the slab's, as single points on the r²SCAN structure. The slab and the free atoms are each neutral, and each the lowest that a few starting spins led to. The other methods start from r²SCAN's electronic states, and only rVV10 has long-range dispersion. Nothing relaxes, so it's more than a desorption energy. It can't be measured."], "members": [{"member": "none: Ga from atom 80, with 4 bonds to O", "r²SCAN": 11.96, "r²SCAN+rVV10": 12.16, "PBEsol": 12.07, "RPBE": 10.29, "HSE06": 12.18}, {"member": "2 in the cell, or 1.7 per nm²: GaF from atom 89, with 3 bonds to O", "r²SCAN": 8.07, "r²SCAN+rVV10": 8.31, "PBEsol": 7.94, "RPBE": 6.54, "HSE06": 8.07}, {"member": "9 in the cell, or 7.7 per nm²: GaF from atom 91, with 4 bonds to F and O", "note": "Its own record lists doubts.", "r²SCAN": 9.74, "r²SCAN+rVV10": 10.05, "PBEsol": 9.36, "RPBE": 7.55, "HSE06": 9.68}, {"member": "14 in the cell, or 12.0 per nm²: GaF from atom 91, with 5 bonds to F and O", "note": "Its own record lists doubts.", "r²SCAN": 10.83, "r²SCAN+rVV10": 11.17, "PBEsol": 10.26, "RPBE": 8.35, "HSE06": 10.91}], "agreement": {"margin": 0.1, "all methods": {"on_each_member's_sign": {"agree": 4, "disagree": 0}, "on_each_pair's_order": {"agree": 6, "disagree": 0}}, "r²SCAN+rVV10 against r²SCAN": {"on_each_member's_sign": {"agree": 4, "disagree": 0}, "on_each_pair's_order": {"agree": 6, "disagree": 0}, "mean_difference": 0.272, "mean_absolute_difference_as_percent_of_the_mean_size": 2.7, "mean_absolute_difference_in_changes_between_members_as_percent_of_their_mean_size": 3.8}, "PBEsol against r²SCAN": {"on_each_member's_sign": {"agree": 4, "disagree": 0}, "on_each_pair's_order": {"agree": 6, "disagree": 0}, "mean_difference": -0.243, "mean_absolute_difference_as_percent_of_the_mean_size": 2.9, "mean_absolute_difference_in_changes_between_members_as_percent_of_their_mean_size": 17.9}, "RPBE against r²SCAN": {"on_each_member's_sign": {"agree": 4, "disagree": 0}, "on_each_pair's_order": {"agree": 6, "disagree": 0}, "mean_difference": -1.97, "mean_absolute_difference_as_percent_of_the_mean_size": 19.4, "mean_absolute_difference_in_changes_between_members_as_percent_of_their_mean_size": 26.4}, "HSE06 against r²SCAN": {"on_each_member's_sign": {"agree": 4, "disagree": 0}, "on_each_pair's_order": {"agree": 6, "disagree": 0}, "mean_difference": 0.06, "mean_absolute_difference_as_percent_of_the_mean_size": 0.9, "mean_absolute_difference_in_changes_between_members_as_percent_of_their_mean_size": 7.2}}}]}